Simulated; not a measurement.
{"formula": "Ca2AlNbO6", "space_group": "P2_1/c", "property": "lattice thermal conductivity", "of": {"temperature_K": 600}, "method": {"name": "the phonons' Boltzmann equation with three-phonon, four-phonon and isotope scattering, and wave-like tunnelling between branches, on forces from r²SCAN", "program": "The DFT code, phono3py 4.13 and FourPhonon 1.3, with our own scripts for the force constants", "known_error": "In our test of r²SCAN near 300 K on 7 crystals with such strongly damped phonons, it was typically a factor of 1.4 from the measured value, and mostly too low."}, "notes": ["The crystal is taken as perfectly ordered, and any mixing of its elements on one kind of site, as in a solid solution, would usually lower the conductivity, and greatly if their masses differ widely.", "The conductivity is a mean over directions, for the perfect lattice as it is at 0 K, whether or not that survives to this temperature.", "The force constants were fitted to the forces in 70 randomly displaced supercells, with Born charges found by perturbation theory with r²SCAN.", "The strongest bonds set the cubic forces' share, which says little of a loosely held atom.", "The carriers' medians are weighted by the heat that each mode carries, and that of the free path needn't be the product of the other two. These medians follow whichever modes still carry the heat, so more scattering can raise them.", "Branches are counted from the lowest at each wavevector.", "The phonons' mesh has 315 wavevectors, and a listed mode's share of the heat is that of all its equivalent wavevectors together. The modes nearest Γ also stand for the longer waves that the mesh misses, so their shares, and those of the lowest frequencies, depend on the mesh.", "Tunnelling between branches is in the conductivity, and is left out of the shares of the heat and of the medians.", "The grains' walls are taken to scatter every phonon. The values by axis within one grain have the bulk crystal's tunnelling.", "An element's sites are numbered in the order in which the structure lists them.", "Wavevectors q are in the reciprocal axes of the conventional cell.", "The remaining notes are on the crystal's structure and ground state.", "In a wide-gap oxide of Ti, V, Nb, Ta, Mo or W, the gap in r²SCAN is typically 0 to 15% below the measured edge of absorption, by our tests."], "caution": "Some of these results are doubtful; see the notes after them.", "structure": {"cell": {"a": 5.36, "b": 5.425, "c": 9.297, "beta": 125.07}, "sites": [["Ca", "4e", 0.2413, 0.0369, 0.749], ["Al", "2a", 0, 0, 0], ["Nb", "2d", 0.5, 0, 0.5], ["O", "4e", 0.1698, 0.2171, 0.4625], ["O", "4e", 0.2449, 0.7085, 0.462], ["O", "4e", 0.3172, 0.0164, 0.245]], "relaxed_in": "r²SCAN", "starting_structure": "a calculated one from the Open Quantum Materials Database"}, "values": {"conductivity_W_per_m_K": 3.7, "conductivity_by_axis_W_per_m_K": {"a": 3.7, "b": 3.5, "c": 3.7}, "principal_conductivities_W_per_m_K": [3.5, 3.6, 3.9], "isotopically_pure_conductivity_W_per_m_K": 3.7, "conductivity_in_100_nm_grains_W_per_m_K": 3.2, "conductivity_by_axis_within_one_100_nm_grain_W_per_m_K": {"a": 3.2, "b": 3.1, "c": 3.2}, "frequency_below_which_heat_is_carried_in_100_nm_grains_cm-1": {"50%": 103, "90%": 403}, "percent_of_heat_by_the_lowest_three_branches_in_100_nm_grains": 60, "lattice_thermal_diffusivity_mm2_per_s": 1.1, "isochoric_heat_capacity_MJ_per_m3_K": 3.46, "heat_carriers": {"median_free_path_nm": 14, "median_speed_km_per_s": 4.1, "median_lifetime_ps": 2.7, "percent_of_heat_capacity_that_carries_half_the_heat": 0.53}, "frequency_below_which_heat_is_carried_cm-1": {"50%": 92, "90%": 376}, "percent_of_heat_by_frequency_cm-1": {"0 to 50": 15, "50 to 100": 40, "100 to 150": 17, "150 to 200": 5, "200 to 250": 6, "250 to 300": 3, "300 to 350": 3, "350 to 400": 3, "400 to 450": 3, "450 to 500": 2, "over 500": 3}, "percent_of_heat_by_branch": {"1": 21, "2": 24, "3": 22, "4": 1, "5": 3, "6": 1, "7 to 60": 28}, "modes_that_carry_the_most_heat": [{"branch": 3, "at": "q = (1/9, 0, 0)", "equivalent_wavevectors": 2, "frequency_cm-1": 74, "speed_km_per_s": 8.4, "lifetime_ps": 6.5, "percent_of_heat": 3.6}, {"branch": 3, "at": "q = (0, 1/7, 1/5)", "equivalent_wavevectors": 4, "frequency_cm-1": 107, "speed_km_per_s": 8.0, "lifetime_ps": 3.5, "percent_of_heat": 3.2}, {"branch": 3, "at": "q = (1/9, 0, −1/5)", "equivalent_wavevectors": 2, "frequency_cm-1": 67, "speed_km_per_s": 8.2, "lifetime_ps": 6.3, "percent_of_heat": 3.1}, {"branch": 3, "at": "q = (0, 1/7, 0)", "equivalent_wavevectors": 2, "frequency_cm-1": 72, "speed_km_per_s": 7.7, "lifetime_ps": 5.6, "percent_of_heat": 3.0}, {"branch": 2, "at": "q = (0, 1/7, 0)", "equivalent_wavevectors": 2, "frequency_cm-1": 47, "speed_km_per_s": 5.2, "lifetime_ps": 12, "percent_of_heat": 3.0}, {"branch": 3, "at": "q = (0, 0, 1/5)", "equivalent_wavevectors": 2, "frequency_cm-1": 74, "speed_km_per_s": 8.2, "lifetime_ps": 4.5, "percent_of_heat": 2.4}, {"branch": 2, "at": "q = (0, 0, 1/5)", "equivalent_wavevectors": 2, "frequency_cm-1": 47, "speed_km_per_s": 5.0, "lifetime_ps": 12, "percent_of_heat": 2.4}, {"branch": 3, "at": "q = (1/9, 1/7, 0)", "equivalent_wavevectors": 4, "frequency_cm-1": 103, "speed_km_per_s": 7.7, "lifetime_ps": 2.7, "percent_of_heat": 2.3}], "heat_capacity_weighted_anharmonic_linewidth_percent_of_frequency": 4.4, "cubic_forces_at_classical_thermal_displacements_percent_of_harmonic": 18, "four_phonon_percent_of_heat_carrying_phonons_scattering": 12, "tunnelling_percent_of_conductivity": 28}, "ground_state": {"method": "r²SCAN", "program": "dft", "energy_above_hull_meV_per_atom": 0, "magnetic_order": "none"}, "notes_on_the_results": {"notes": ["The direction of the lowest principal value lies along b.", "The conductivity would be 11% higher without four-phonon scattering, and unchanged in the relaxation-time approximation.", "Our own correction for the longest sound waves, which phono3py's mesh samples poorly, gives 13% of the conductivity.", "Tunnelling isn't calculated again for the mean values without four-phonon scattering, with one isotope of each element and in grains, but is held at 1.0 W/(m K).", "By the fitted force constants, the lowest optical mode at Γ is 126 cm⁻¹, moving the atoms mostly along a, with 46% of its kinetic energy on Nb, 36% on Ca and 15% on O; and the lowest mode of the waves that double the cell, at q = (0, 0, 1/2), is 94 cm⁻¹, moving the atoms mostly along a, with 38% of its kinetic energy on Nb, 28% on Ca and 27% on O (11% on O1 and 10% on O2).", "At 600 K its phonons are strongly damped. Heat then also shifts their frequencies, which is left out, and can change the value by a third or more.", "A separate calculation of its harmonic spectrum, by frozen waves, found no imaginary mode at its own wavevectors."]}, "run_times": {"this_property": ["Drawing of randomly displaced supercells: 2 s on 4 vCPUs (Intel Xeon).", "r²SCAN single point, 70 runs: from 9 s (80 atoms, 4 k-points) to 31 s (100 atoms, 2×2×2 k-mesh) on 16 vCPUs (AMD EPYC), summing to 16 min.", "r²SCAN single point, 4 runs (60 atoms, 6 k-points): 21 to 22 s each on 4 vCPUs (AMD EPYC), summing to 85 s.", "r²SCAN DFPT permittivity and Born charges with their ground state (20 atoms, 36 k-points, further k-points of its own for the field's response): 19 s on 16 vCPUs (AMD EPYC).", "phono3py and FourPhonon, phonon Boltzmann transport with three-phonon scattering and randomly sampled four-phonon processes, after a fit of force constants to given forces (20 atoms, 315 three-phonon q-points): 5.6 min on 16 vCPUs (AMD EPYC).", "Together these used 6.1 vCPU-hours."]}}